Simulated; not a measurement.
{"formula": "MgAs2", "space_group": "I4_122", "property": "lattice thermal conductivity", "of": {"temperature_K": 300}, "method": {"name": "the phonons' Boltzmann equation with three-phonon, four-phonon and isotope scattering, and wave-like tunnelling between branches, on forces from r²SCAN", "program": "The DFT code, phono3py 4.13 and FourPhonon 1.3, with our own scripts for the force constants", "known_error": "In our test of r²SCAN near 300 K on 44 crystals that are bonded in three dimensions, it lay typically 13% above single crystals' measured values and 50% above polycrystals', and one in ten was off by a factor of 2."}, "notes": ["The conductivity is a mean over directions, for the perfect lattice as it is at 0 K, whether or not that survives to this temperature.", "The force constants were fitted to the forces in 156 randomly displaced supercells, with Born charges found by perturbation theory with r²SCAN.", "The strongest bonds set the cubic forces' share, which says little of a loosely held atom.", "The carriers' medians are weighted by the heat that each mode carries, and that of the free path needn't be the product of the other two. These medians follow whichever modes still carry the heat, so more scattering can raise them.", "Branches are counted from the lowest at each wavevector.", "The phonons' mesh has 2,106 wavevectors, and a listed mode's share of the heat is that of all its equivalent wavevectors together. The modes nearest Γ also stand for the longer waves that the mesh misses, so their shares, and those of the lowest frequencies, depend on the mesh.", "Tunnelling between branches is in the conductivity, and is left out of the shares of the heat and of the medians.", "The grains' walls are taken to scatter every phonon. The values by axis within one grain have the bulk crystal's tunnelling.", "Wavevectors q are in the reciprocal axes of the conventional cell.", "The remaining notes are on the crystal's structure and ground state.", "The gap in r²SCAN is typically 20 to 30% too narrow, by our tests."], "caution": "The crystal's structure or ground state is in some doubt; see the notes after the results.", "values": {"conductivity_W_per_m_K": 7.2, "conductivity_by_axis_W_per_m_K": {"a": 6.3, "b": 6.3, "c": 9.2}, "isotopically_pure_conductivity_W_per_m_K": 7.3, "conductivity_in_100_nm_grains_W_per_m_K": 4.1, "conductivity_by_axis_within_one_100_nm_grain_W_per_m_K": {"a": 3.3, "b": 3.3, "c": 5.8}, "frequency_below_which_heat_is_carried_in_100_nm_grains_cm-1": {"50%": 58, "90%": 153}, "percent_of_heat_by_the_lowest_three_branches_in_100_nm_grains": 70, "lattice_thermal_diffusivity_mm2_per_s": 4.5, "isochoric_heat_capacity_MJ_per_m3_K": 1.59, "heat_carriers": {"median_free_path_nm": 69, "median_speed_km_per_s": 2.1, "median_lifetime_ps": 30, "percent_of_heat_capacity_that_carries_half_the_heat": 1.5}, "frequency_below_which_heat_is_carried_cm-1": {"50%": 43, "90%": 120}, "percent_of_heat_by_frequency_cm-1": {"0 to 20": 17, "20 to 40": 28, "40 to 60": 25, "60 to 80": 11, "80 to 100": 5, "100 to 120": 4, "120 to 140": 3, "140 to 160": 2, "160 to 180": 1, "over 180": 4}, "percent_of_heat_by_branch": {"1": 34, "2": 26, "3": 22, "4": 4, "5": 2, "6": 3, "7 to 18": 9}, "modes_that_carry_the_most_heat": [{"branch": 3, "at": "q = (1/9, 0, 0)", "equivalent_wavevectors": 4, "frequency_cm-1": 17, "speed_km_per_s": 3.5, "lifetime_ps": 190, "percent_of_heat": 3.1}, {"branch": 1, "at": "q = (1/9, 0, 1/13)", "equivalent_wavevectors": 8, "frequency_cm-1": 16, "speed_km_per_s": 2.2, "lifetime_ps": 250, "percent_of_heat": 3.0}, {"branch": 2, "at": "q = (1/9, 0, 0)", "equivalent_wavevectors": 4, "frequency_cm-1": 13, "speed_km_per_s": 2.8, "lifetime_ps": 210, "percent_of_heat": 2.1}, {"branch": 2, "at": "q = (1/9, 1/9, 1/13)", "equivalent_wavevectors": 8, "frequency_cm-1": 22, "speed_km_per_s": 2.5, "lifetime_ps": 160, "percent_of_heat": 2.0}, {"branch": 1, "at": "q = (2/9, 1/9, 0)", "equivalent_wavevectors": 8, "frequency_cm-1": 19, "speed_km_per_s": 3.0, "lifetime_ps": 110, "percent_of_heat": 1.9}, {"branch": 3, "at": "q = (1/9, 0, 1/13)", "equivalent_wavevectors": 8, "frequency_cm-1": 32, "speed_km_per_s": 4.2, "lifetime_ps": 39, "percent_of_heat": 1.8}, {"branch": 2, "at": "q = (1/9, 0, 1/13)", "equivalent_wavevectors": 8, "frequency_cm-1": 19, "speed_km_per_s": 2.6, "lifetime_ps": 88, "percent_of_heat": 1.5}, {"branch": 3, "at": "q = (1/9, 1/9, 0)", "equivalent_wavevectors": 4, "frequency_cm-1": 29, "speed_km_per_s": 4.2, "lifetime_ps": 71, "percent_of_heat": 1.4}], "heat_capacity_weighted_anharmonic_linewidth_percent_of_frequency": 0.82, "cubic_forces_at_classical_thermal_displacements_percent_of_harmonic": 18, "four_phonon_percent_of_heat_carrying_phonons_scattering": 8, "tunnelling_percent_of_conductivity": 1}, "structure": {"cell": {"a": 7.945, "c": 4.602}, "sites": [["Mg", "4a", 0, 0, 0], ["As", "8f", 0.4432, 0.25, 0.125]], "relaxed_in": "r²SCAN", "starting_structure": "a calculated one from the Alexandria database"}, "ground_state": {"method": "r²SCAN", "program": "dft", "energy_above_hull_meV_per_atom": 46, "magnetic_order": "none"}, "notes_on_the_results": {"notes": ["The conductivity would be 9% higher without four-phonon scattering, and unchanged in the relaxation-time approximation.", "Our own correction for the longest sound waves, which phono3py's mesh samples poorly, gives 9% of the conductivity.", "By the fitted force constants, the lowest optical mode at Γ is 85 cm⁻¹, moving the atoms mostly perpendicular to c, with 88% of its kinetic energy on As and 12% on Mg; and the lowest mode of the waves that double the cell, at q = (1/2, 1/2, 0), is 37 cm⁻¹, moving the atoms mostly perpendicular to c, with 92% of its kinetic energy on As. Under 40 cm⁻¹ the fit can be off by tens of cm⁻¹, and can hide a weak instability.", "A separate calculation of its harmonic spectrum, by frozen waves, found no imaginary mode at its own wavevectors.", "The remaining notes are on the crystal's structure and ground state.", "Only estimates put some other structures of this formula higher, so one may still be lower. They rest on stored DFT results in the DFT code's r²SCAN+rVV10, shifted by a fit to the scale of the DFT code's r²SCAN. Only the shift depends on structures that a learned potential relaxed."]}, "run_times": {"this_property": ["Drawing of randomly displaced supercells: 1 s on 4 vCPUs (AMD EPYC).", "r²SCAN single point, 158 runs: from 9 s (18 atoms, 2×2×2 k-mesh) to 51 s (30 atoms, 12 k-points) on 4 vCPUs (AMD EPYC), summing to 62 min.", "r²SCAN single point, 2 runs (30 atoms, 3×3×3 k-mesh): 25 to 26 s each on 16 vCPUs (AMD EPYC).", "r²SCAN DFPT permittivity and Born charges with their ground state (6 atoms, 160 k-points, 640-point k-mesh for the density and further k-points of its own for the field's response): 70 s on 4 vCPUs (AMD EPYC).", "phono3py and FourPhonon, phonon Boltzmann transport with three-phonon scattering and randomly sampled four-phonon processes, after a fit of force constants to given forces (6 atoms, 2,106 three-phonon q-points): 2.9 min on 16 vCPUs (AMD EPYC).", "Together these used 5.2 vCPU-hours."]}}